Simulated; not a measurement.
{"formula": "Sr4NiRuO8", "space_group": "Cmmm", "property": "electric field gradients and quadrupole couplings", "method": {"name": "r²SCAN+U (U = 2.4 eV on Ni)", "program": "our DFT code", "known_error": "In our tests on 74 crystals, none a known magnet or with a U, 83 quadrupole couplings lay typically 10% from the measured ones, but small ones can be far off, and in four salts with nearly degenerate d orbitals Fe's Mössbauer splittings were mostly 1.6 to 3 times too large."}, "notes": ["The gradients are for atoms at rest. Vzz is the tensor's principal value of largest size. A coupling is the size of eQVzz/h, for the isotope's tabulated quadrupole moment Q (Stone, IAEA, INDC(NDS)-0833, 2021). A site's number counts its element's sites in the structure's order.", "The gradient at Ni is less sure than the known error says. In our repeats of gradients over 0.3 × 10²¹ V/m² that passed our other checks, our DFT code's and VASP's sizes differed by over a quarter at 17 of 48 sites of Ni and 12 of 44 of Ir, against 4% of all others.", "The gradients are those of the magnetic state, whose order, uneven filling of the orbitals or slight distortion can give a site a gradient or an asymmetry that the structure's symmetry forbids. Where it makes a site's atoms differ, the largest is given. An NQR line leaves out the hyperfine field of that order, which would split it.", "The remaining notes are on the crystal's structure and ground state.", "r²SCAN+U can choose the wrong magnetic order, or give one to a crystal that really has none."], "caution": "Some of these results are doubtful; see the notes after them.", "values": {"sites": {"Sr1": {"Vzz_1e21_V_per_m2": -2.29, "asymmetry": 0.96, "isotope": "87Sr", "quadrupole_coupling_size_MHz": 16.9, "highest_NQR_line_MHz": 2.59}, "Sr2": {"Vzz_1e21_V_per_m2": -3.12, "asymmetry": 0.77, "isotope": "87Sr", "quadrupole_coupling_size_MHz": 23.0, "highest_NQR_line_MHz": 3.65}, "Ni": {"Vzz_1e21_V_per_m2": 3.66, "asymmetry": 0.0, "isotope": "61Ni", "quadrupole_coupling_size_MHz": 14.3, "highest_NQR_line_MHz": 7.16}, "Ru": {"Vzz_1e21_V_per_m2": 0.38, "asymmetry": 0.35, "isotope": "101Ru", "quadrupole_coupling_size_MHz": 4.23, "highest_NQR_line_MHz": 1.24}, "O1": {"Vzz_1e21_V_per_m2": 10.5, "asymmetry": 0.0, "Vzz_axis": "along b (towards a neighbouring Ni)", "isotope": "17O", "quadrupole_coupling_size_MHz": 6.51, "highest_NQR_line_MHz": 1.95}, "O2": {"Vzz_1e21_V_per_m2": 6.1, "asymmetry": 0.01, "Vzz_axis": "along b (towards a neighbouring Ru)", "isotope": "17O", "quadrupole_coupling_size_MHz": 3.77, "highest_NQR_line_MHz": 1.13}, "O3": {"Vzz_1e21_V_per_m2": 9.62, "asymmetry": 0.05, "Vzz_axis": "along its bonds to Ni and Ru", "isotope": "17O", "quadrupole_coupling_size_MHz": 5.95, "highest_NQR_line_MHz": 1.79}}}, "structure": {"cell": {"a": 5.511, "b": 12.396, "c": 5.506}, "sites": [["Sr", "4i", 0, 0.3558, 0], ["Sr", "4j", 0, 0.1418, 0.5], ["Ni", "2a", 0, 0, 0], ["Ru", "2c", 0.5, 0, 0.5], ["O", "4i", 0, 0.1565, 0], ["O", "4j", 0, 0.3394, 0.5], ["O", "8o", 0.2535, 0, 0.2527]], "relaxed_in": "r²SCAN+U (U = 2.4 eV on Ni)", "starting_structure": "a calculated one, made by putting other elements into a structure from the Materials Project or the Crystallography Open Database and relaxing it with the learned potential PET-OMat"}, "ground_state": {"method": "r²SCAN+U", "program": "our DFT code", "energy_above_hull_meV_per_atom": 0, "magnetic_order": "ferromagnetic", "kind_of_order_is_decided_in_this_method": false}, "notes_on_the_results": {"notes": ["By Löwdin's projections, O1's p orbital along the axis of Vzz holds 1.48 electrons, and the two across it 1.74 each on average; O2's p orbital along the axis of Vzz holds 1.54 electrons, and the two across it 1.70 each on average; O3's p orbital along the axis of Vzz holds 1.52 electrons, and the two across it 1.72 each on average. These counts move charge from anions to cations, so they compare only between sites with like neighbours, and to about 0.03 electron. In our tests such counts followed large changes of a gradient, but not always those of about 10%.", "At Sr1, Sr2, Ni and Ru, a coarser mesh of k-points may change the gradient by up to a quarter, or by 0.04 × 10²¹ V/m² where it is small.", "Where the asymmetry is near 1, Vzz's sign and axis say little.", "The remaining notes are on the crystal's structure and ground state.", "The magnetic order is undecided, since the lowest states are too close to rank with confidence.", "The electrons with a U may settle in several states, and this is the lowest that a search found in this cell.", "The crystal comes out as a metal with its U, which suits insulators: a U favours moments, and an order of charges or orbitals that would open a gap can be missed.", "The ground state leaves out spin–orbit coupling, which is strong on Ru, and can change or remove the moments, and with them the order and any gap."]}, "run_times": {"this_property": ["Our DFT code, r²SCAN+U single point with electric field gradients, 2 runs (14 atoms, spin-polarised): 43 s (504 k-points) and 72 s (1,024 k-points) on 16 vCPUs (AMD EPYC).", "Our DFT code, r²SCAN+U single point (14 atoms, 768 k-points, spin-polarised): 73 s on 16 vCPUs (AMD EPYC).", "Together these used 50 vCPU-minutes."]}}